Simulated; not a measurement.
{"formula": "Hf2Ni7", "space_group": "C2/m", "property": "optical response and colour of a metal", "method": {"name": "r²SCAN", "program": "dft", "known_error": "In our tests on 21 metals, its reflectance near 633 nm missed the measured one by 4 percentage points in the median, but by 19 to 28 in copper, TiN and AuAl₂, and in an earlier test by 38 in VN."}, "notes": ["The spectrum is that of independent particles, without local fields or spin–orbit coupling. The free electrons' damping isn't calculated, but taken as 0.1 eV. The transitions between bands are smeared by 0.1 eV, and their lifetimes, which would smooth peaks and dips, are left out.", "A reflectance is a flat surface's at normal incidence, and the colour is that of its mirror reflection in daylight. They and ε are means over polarisations. The film is free-standing and has that mean ε, and the sunlight is AM1.5G. The sphere is far smaller than the wavelength, and a value for a range is a mean over photon energy.", "The lowest plasmon is taken as the first energy at which ε₁ rises through zero with an ε₂ under 2, or under 5 if that zero is sharp. The strongest peak of energy loss can lie far higher. Over 8 eV ε₁ often grazes zero, so the plasmon can be many eV wide, and another zero could have counted. Its energy hasn't been tested against measurement."], "values": {"unscreened_plasma_energy_of_free_electrons_eV": 3.45, "least_unscreened_plasma_energy_over_polarisations_eV": 3.31, "polarisation_of_plasmon_and_onset": "none, as they are those of the mean ε", "lowest_plasmon_eV": 15.99, "interband_onset_eV": null, "reflectance_percent": {"450 nm": 52, "550 nm": 59, "633 nm": 63, "650 nm": 63}, "permittivity_at_633_nm": {"ε1": -6.8, "ε2": 25}, "interband_ε2": {"0.5 eV": 92, "0.75 eV": 60, "1 eV": 47, "1.25 eV": 40, "1.5 eV": 33, "2 eV": 24, "3 eV": 15, "5 eV": 8.5}, "plasmonic_quality_−ε1/ε2_at_633_nm": 0.28, "colour_CIELAB": {"L*": 81, "a*": 1, "b*": 6, "C*": 6}, "sunlight_absorbed_by_an_opaque_piece_percent": 37, "daylight_through_a_10_nm_film_percent": 22, "width_of_hyperbolic_range_eV": 0.0, "absorption_of_a_small_sphere_in_water_um2_per_um3": {"400 to 700 nm": 15, "700 to 1350 nm": 3.8}, "mean_interband_ε2_from_800_to_2500_nm": 51}, "structure": {"cell": {"a": 4.617, "b": 8.125, "c": 6.21, "beta": 106.15}, "sites": [["Hf", "4i", 0.393, 0, 0.7285], ["Ni", "2a", 0, 0, 0], ["Ni", "4e", 0.25, 0.25, 0], ["Ni", "8j", 0.1286, 0.165, 0.3444]], "relaxed_in": "r²SCAN", "starting_structure": "a calculated one from the Materials Project"}, "ground_state": {"method": "r²SCAN", "program": "dft", "energy_above_hull_meV_per_atom": 16, "magnetic_order": "none"}, "notes_on_the_results": {"notes": ["The free electrons' plasma energy is 3.45 eV (3.6 at 13° from c, 3.4 at 29° from a and 3.3 along b). The mean ε₁ first rises through zero at 9.75 eV, but with an ε₂ of 2.1 that is too damped to count as a plasmon. With such a loss a zero counts only if its width is under a fifth of its energy, and this one's width is 5.95 eV. The lowest zero that is sharp, or has little loss, is the plasmon at 15.99 eV.", "The mean ε₂ of the transitions between bands is already over 1 at 0.3 eV, the lowest energy that is looked at, so no onset is given. A clear window, in which it stays under 1 just above the plasmon, is looked for only where the plasmon lies under 5 eV.", "The absorption of a small sphere of it in water has no strong, clear peak between 0.5 and 5 eV, but rises to 62 μm² per μm³ by 5 eV. The sphere's plasmon needs ε₁ near −3.5 and a small ε₂.", "From 0.70 eV to 1.27 eV, ε₁ is negative for one polarisation and positive for another. But to count as hyperbolic it has to be larger in size than ε₂ in both, and no such range is 0.05 eV wide. Within that stretch it comes nearest at 0.88 eV, where ε is −39 + 65i perpendicular to the ab plane and 8.2 + 51i along b."]}, "run_times": {"this_property": ["r²SCAN single point with independent-particle optics (9 atoms, 640 k-points, 160-point k-mesh for the optics, 172 bands, k·p interpolation between the k-points): 80 s on 16 vCPUs (AMD EPYC)."]}}